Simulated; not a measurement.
{"formula": "CuPt2F12", "space_group": "P-1", "property": "electric field gradients and quadrupole couplings", "method": {"name": "r²SCAN+U+rVV10 (U = 3 eV on Cu)", "program": "dft", "known_error": "In our tests on 74 crystals, none a known magnet or with a U, 83 quadrupole couplings lay typically 10% from the measured ones, but small ones can be far off, and in four salts with nearly degenerate d orbitals Fe's Mössbauer splittings were mostly 1.6 to 3 times too large."}, "notes": ["The gradients are for atoms at rest. Vzz is the tensor's principal value of largest size. A coupling is the size of eQVzz/h, for the isotope's tabulated quadrupole moment Q (Stone, IAEA, INDC(NDS)-0833, 2021). A site's number counts its element's sites in the structure's order.", "Spin–orbit coupling is left out, which can move the gradients at and beside Pt. In our tests it moved some heavy elements' by next to nothing, and Bi's in Bi₂Se₃ by over half.", "The gradients are those of the magnetic state, whose order, uneven filling of the orbitals or slight distortion can give a site a gradient or an asymmetry that the structure's symmetry forbids. Where it makes a site's atoms differ, the largest is given. An NQR line leaves out the hyperfine field of that order, which would split it.", "The remaining notes are on the crystal's structure and ground state.", "The ground state's two gaps alone don't show whether spin–orbit coupling has inverted the bands.", "The magnetic orders were compared without spin–orbit coupling, which is strong on Pt, and can change which is lowest.", "r²SCAN+U+rVV10 can choose the wrong magnetic order, or give one to a crystal that really has none."], "caution": "The crystal's structure or ground state is in some doubt; see the notes after the results.", "structure": {"cell": {"a": 4.907, "b": 5.321, "c": 8.254, "alpha": 73.32, "beta": 88.53, "gamma": 63.31}, "sites": [["Cu", "1a", 0, 0, 0], ["Pt", "2i", 0.249, 0.5008, 0.7458], ["F", "2i", 0.0286, 0.2625, 0.4493], ["F", "2i", 0.0307, 0.2564, 0.1273], ["F", "2i", 0.0429, 0.2453, 0.795], ["F", "2i", 0.4437, 0.7425, 0.7001], ["F", "2i", 0.4777, 0.7391, 0.0459], ["F", "2i", 0.4773, 0.7444, 0.3675]], "relaxed_in": "r²SCAN+U+rVV10 (U = 3 eV on Cu)", "starting_structure": "a guess, made by putting other elements into another crystal's structure, and relaxing or resizing it with learned potentials"}, "values": {"sites": {"Cu": {"Vzz_1e21_V_per_m2": 24.3, "asymmetry": 0.6, "Vzz_axis": "towards a neighbouring F", "isotope": "63Cu", "quadrupole_coupling_size_MHz": 129, "highest_NQR_line_MHz": 68.3}, "Pt": {"Vzz_1e21_V_per_m2": null}, "F1": {"Vzz_1e21_V_per_m2": 22.7, "asymmetry": 0.45}, "F2": {"Vzz_1e21_V_per_m2": 19.2, "asymmetry": 0.26}, "F3": {"Vzz_1e21_V_per_m2": 19.3, "asymmetry": 0.42}, "F4": {"Vzz_1e21_V_per_m2": 28.5, "asymmetry": 0.03}, "F5": {"Vzz_1e21_V_per_m2": 19.2, "asymmetry": 0.41}, "F6": {"Vzz_1e21_V_per_m2": 23.7, "asymmetry": 0.44}}}, "ground_state": {"method": "r²SCAN+U+rVV10", "program": "dft", "energy_above_hull_meV_per_atom": 6, "magnetic_order": "ferromagnetic"}, "notes_on_the_results": {"notes": ["In 10²¹ V/m², Vzz comes out as −18.1 (asymmetry 0.30) at Pt. That isn't given as a value, since it's what is left of large parts that cancel, on which our codes have disagreed.", "By Löwdin's projections, Cu's d orbitals hold 9.09 electrons, and dxy + dx²−y² − (dxz + dyz)/2 − dz² is +0.69, with z along the axis of Vzz. These counts move charge from anions to cations, so they compare only between sites with like neighbours, and to about 0.03 electron. A positive imbalance makes Vzz more positive, but uneven p orbitals, which aren't counted, often outweigh it.", "At F1, F2, F3, F4, F5 and F6, a coarser mesh of k-points may change the gradient by up to a quarter, or by 0.04 × 10²¹ V/m² where it is small.", "The remaining notes are on the crystal's structure and ground state.", "The electrons with a U may settle in several states, and this is the lowest that a search found in this cell.", "The ground state's Fermi level lies about 0.3 eV below a gap of about 1.6 eV, with 2 holes between them for every 15 atoms.", "The crystal comes out as a metal with its U, which suits insulators: a U favours moments, and an order of charges or orbitals that would open a gap can be missed."]}, "run_times": {"this_property": ["r²SCAN+U+rVV10 single point with electric field gradients, 2 runs (15 atoms, spin-polarised): 98 s (540 k-points) and 3.1 min (1,056 k-points) on 16 vCPUs (AMD EPYC).", "r²SCAN+U+rVV10 single point (15 atoms, 600 k-points, spin-polarised): 1.9 min on 16 vCPUs (AMD EPYC).", "Together these used 1.8 vCPU-hours."]}}